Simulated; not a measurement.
{"formula": "BaLa2WO7", "space_group": "P2_1/c", "property": "elastic stiffness", "method": {"name": "r²SCAN, from the stresses under strains of about 1% with the atoms relaxed, at 0 K", "program": "dft", "known_error": "In our tests of r²SCAN on semiconductors and insulators without moments, the bulk modulus was typically 6% from the measured one (167 crystals), and the shear modulus 4%, mostly too high (57)."}, "notes": ["The constants are the independent ones, in Voigt's notation, with x along a and y in the plane of a and b.", "The first three moduli are a polycrystal's, as Hill's means of Reuss's and Voigt's bounds, and they give the sound speeds and the Debye temperature. The hydrostatic bulk modulus is a single crystal's, in the limit of zero pressure. The minimum conductivity is Cahill's estimate of what vibrations alone would carry in the same solid fully disordered, at high temperature, and isn't the crystal's.", "An elastically stable crystal can still have unstable vibrations.", "The values leave out spin–orbit coupling.", "The remaining notes are on the crystal's structure and ground state.", "In a wide-gap oxide of Ti, V, Nb, Ta, Mo or W, the gap in r²SCAN is typically 0 to 15% below the measured edge of absorption, by our tests."], "values": {"bulk_modulus_GPa": 104, "shear_modulus_GPa": 53.5, "young_modulus_GPa": 137, "poisson_ratio": 0.28, "elastically_stable": true, "elastic_constants_GPa": {"C11": 138, "C12": 73.0, "C13": 78.3, "C22": 174, "C23": 69.2, "C33": 202, "C44": 48.6, "C55": 61.7, "C66": 66.2, "C15": -12.8, "C25": -4.2, "C35": -13.5, "C46": -2.3}, "density_g_per_cm3": 7.3, "hydrostatic_bulk_modulus_GPa": 102, "bulk_modulus_bounds_GPa": [102, 106], "shear_modulus_bounds_GPa": [52.1, 54.9], "universal_anisotropy_index": 0.3, "bulk_over_shear_modulus": 1.95, "young_moduli_along_x_y_z_GPa": [92.6, 131, 151], "linear_compressibilities_along_x_y_z_per_TPa": [4.52, 2.97, 2.3], "longitudinal_sound_speed_km_per_s": 4.9, "transverse_sound_speed_km_per_s": 2.71, "mean_sound_speed_km_per_s": 3.02, "debye_temperature_K": 367, "minimum_lattice_thermal_conductivity_W_per_m_K": 0.96}, "structure": {"cell": {"a": 8.906, "b": 5.84, "c": 12.881, "beta": 105.07}, "sites": [["Ba", "4e", 0.0176, 0.0174, 0.3654], ["La", "4e", 0.3042, 0.5127, 0.4162], ["La", "4e", 0.4333, 0.0176, 0.6319], ["W", "4e", 0.2182, 0.0264, 0.1616], ["O", "4e", 0.0045, 0.0263, 0.1572], ["O", "4e", 0.1931, 0.2383, 0.0418], ["O", "4e", 0.2051, 0.7305, 0.5692], ["O", "4e", 0.2423, 0.189, 0.7479], ["O", "4e", 0.2648, 0.6457, 0.7927], ["O", "4e", 0.4425, 0.0471, 0.1784], ["O", "4e", 0.4949, 0.2381, 0.4901]], "relaxed_in": "r²SCAN", "starting_structure": "a calculated one from the Materials Project"}, "ground_state": {"method": "r²SCAN", "program": "dft", "energy_above_hull_meV_per_atom": 0, "magnetic_order": "none"}, "notes_on_the_results": {"notes": ["The remaining notes are on the crystal's structure and ground state.", "The crystal's relaxation began in space group Pc with 44 atoms in the primitive cell, and ended within 0.03 Å of the higher symmetry of space group P2_1/c."]}, "run_times": {"this_property": ["r²SCAN relaxation in a fixed cell for the elastic constants, 9 runs (44 atoms, 36 k-points): from 20 s (1 step) to 97 s (6 steps) on 16 vCPUs (AMD EPYC), summing to 9.7 min."]}}